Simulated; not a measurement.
{"material": "amorphous SiO₂/largely crystalline HfO₂ with an oxide layer of 75% Ra and 25% Y", "family": "dipole layers between amorphous silica and largely crystalline hafnia", "design": {"dopant": "Ra", "codopant": "Y", "share": 25}, "added_cations_1e14_per_cm2": {"Ra": 5.44, "Y": 1.81}, "method": "Learned potentials made this structure. NEP89 quenched the two films, and PET-MAD relaxed them, and then, with every mass set to 25 u, melted the middle of the stack at 5000 K, held it at 3200 K for 4.5 ps, cooled it to 1400 K in 9 ps and then to 100 K, and relaxed it. r²SCAN at 500 eV (PAW, Γ point, dipole correction) then relaxed it for up to 12 steps, towards 0.12 eV/Å. Atoms tagged 0 stayed where the potentials put them, and those tagged 2 moved as one body. The undoped stacks' and crystalline oxides' values were calculated beforehand in the DFT code, with the same PAW files. A threshold shift is the vacuum step of a blank, which is the same stack with a layer of HfO₂, less this stack's.", "check_against_measurements": "This method missed its check: for six elements, differences between mean shifts were 0.32 V off, where 0.25 was allowed and predicting no change gives 0.44. That supports a large change's direction, and not its size. The other quantities are unchecked. No measured shift was compared for Ra. Measured with Y alone, in other stacks: −0.14 V for 0.1 nm of its oxide, and −0.22 V for 0.7 nm (Zheng et al., IEEE Transactions on Electron Devices, 2022).", "limits": "There is no silicon channel, gate metal or fixed charge, and the layer was put at the interface by hand. The potentials have no explicit long-range electrostatics. PET-MAD's energies favour large dipoles more than r²SCAN's do, so it probably exaggerates differences between layers. The slab's free faces can set its gap. The melt's height is fixed by an assumed volume for each oxide, which the added thickness mostly repeats.", "note": "This is one small glass. Its step scatters from glass to glass by 0.6 to 1.2 V, depending on the layer, so only the mean of many is a prediction. A state's shares are as the DFT code divides it among the atoms, and another division would give other shares.", "zero_of_the_shifts": "The blank only adds HfO₂ to HfO₂, which should shift nothing, yet its vacuum step lies 0.26 ± 0.05 V from that of the stack with no layer, for an unknown cause. So the zero of these shifts is unsure by about that much, and those from the blank were mostly more negative than the measured ones.", "threshold_shift_of_all_cells_V": {"mean": -0.952, "standard_error": 0.089, "cells": 128, "mean_from_the_stack_with_no_layer": -0.687}, "r2SCAN": {"vacuum_step_hafnia_less_silica_eV": -0.675, "slab_gap_eV": 3.411, "highest_filled_state_shares": {"O": 0.87, "Si": 0.01, "Hf": 0.0, "Ra": 0.1, "Y": 0.02}, "lowest_empty_state_shares": {"O": 0.54, "Si": 0.04, "Hf": 0.15, "Ra": 0.25, "Y": 0.02}, "threshold_shift_V": -0.059, "largest_force_left_eV_per_angstrom": 0.329, "dopants": {"Ra": {"effective_coordination_number": 4.93, "oxygen_bond_angstrom": 2.757, "share_of_its_oxygens_on_Si": 0.35, "share_of_its_oxygens_on_Hf": 0.52}, "Y": {"effective_coordination_number": 4.18, "oxygen_bond_angstrom": 2.179, "share_of_its_oxygens_on_Si": 0.44, "share_of_its_oxygens_on_Hf": 0.22}}, "Si_O_Si_bridges": 45, "oxygens_on_one_Si": 6, "O_O_bonds": 0}, "structure_from_the_learned_potentials": {"cell_angstrom": [10.5, 10.5, 30.0], "elements": "O O Si O O O O O O O Si O O O Si Si O O Si Si O O Si Si O O Si O Si Si O Si Si Si Si Si O Si Si O Si O Si O O O O O Si O O O O O O Si O O O O O O O Si O O Si O O O O O O Hf Hf Hf O O O Hf O O O O O Hf O O O Hf Hf Hf O O O Hf O O O O O Hf O O O O O O O Hf O O O O Hf O Hf O O Hf Hf O O O Hf O O O O O Hf O Hf Hf Hf Hf O Hf O O O Hf O Hf Ra O O O O Ra O O Y Y O Ra Ra Ra O O Ra", "tags": "10100010110100101111011010000011100011111111101011110000100000100001011122112221211122111112122221211212212122121111121221112222222111121112222111111111111111111", "positions_angstrom": [[8.85, 8.868, 10.143], [10.096, 2.97, 6.192], [10.113, 9.771, 10.764], [10.276, 7.886, 8.315], [8.275, 9.634, 7.672], [0.673, 5.413, 7.433], [8.958, 5.427, 10.52], [6.567, 9.819, 5.527], [1.608, 5.94, 9.725], [0.018, 3.608, 11.314], [7.968, 6.648, 6.541], [8.944, 4.782, 13.069], [10.433, 0.871, 7.736], [6.603, 4.826, 8.533], [7.746, 7.8, 13.868], [10.237, 1.318, 6.182], [6.884, 0.984, 14.999], [9.129, 2.162, 13.05], [6.495, 0.261, 13.621], [2.954, 5.248, 10.416], [8.426, 7.992, 5.685], [2.452, 0.036, 12.996], [8.053, 5.563, 11.889], [3.906, 7.888, 8.091], [3.376, 6.541, 11.436], [9.047, 0.356, 5.557], [1.273, 0.52, 8.567], [5.052, 3.951, 6.711], [8.095, 9.594, 6.059], [8.754, 8.41, 8.623], [6.645, 4.905, 11.395], [4.414, 7.755, 10.903], [3.269, 2.28, 9.997], [2.573, 0.771, 6.027], [4.541, 2.48, 7.162], [5.128, 10.182, 6.192], [0.028, 9.201, 12.147], [8.42, 1.595, 11.667], [3.843, 0.024, 12.245], [7.899, 7.077, 12.385], [5.958, 5.426, 9.997], [7.022, 6.736, 14.884], [10.041, 3.512, 12.886], [4.438, 4.927, 9.844], [2.735, 3.657, 10.817], [2.347, 10.496, 7.463], [3.859, 1.146, 11.03], [4.578, 6.407, 7.942], [9.352, 3.855, 10.165], [8.146, 2.872, 10.683], [5.801, 7.034, 10.416], [7.148, 0.794, 12.218], [7.896, 7.128, 8.11], [5.435, 1.147, 6.874], [3.135, 2.264, 6.366], [9.962, 4.317, 7.154], [4.402, 8.993, 11.936], [4.354, 2.448, 8.768], [2.32, 7.533, 7.852], [6.473, 6.124, 6.184], [8.878, 5.3, 6.431], [1.109, 0.936, 5.346], [3.892, 8.487, 9.57], [0.96, 6.769, 8.327], [9.624, 3.639, 8.601], [4.681, 8.892, 7.077], [5.628, 5.337, 7.334], [1.875, 1.802, 9.334], [3.78, 10.468, 5.268], [9.465, 0.757, 10.818], [0.69, 3.433, 13.977], [0.862, 9.923, 9.695], [5.844, 5.768, 22.722], [7.099, 2.266, 24.303], [3.447, 4.0, 19.637], [8.719, 4.06, 19.12], [8.567, 5.77, 22.908], [5.845, 2.267, 22.721], [5.807, 0.517, 24.678], [3.394, 0.554, 19.513], [5.805, 7.523, 24.677], [1.968, 4.012, 20.98], [7.496, 2.126, 18.87], [9.968, 7.534, 20.997], [0.552, 4.019, 24.669], [9.683, 7.518, 23.196], [1.961, 0.548, 20.903], [7.462, 9.404, 18.992], [4.728, 7.526, 20.969], [6.149, 2.276, 20.576], [8.669, 0.515, 19.536], [7.101, 9.265, 24.303], [4.763, 3.977, 21.116], [3.319, 2.269, 22.917], [5.847, 9.263, 22.72], [9.681, 4.018, 23.195], [0.553, 0.518, 24.67], [2.256, 5.6, 19.021], [8.569, 9.267, 22.909], [7.491, 5.79, 18.914], [2.29, 2.324, 19.066], [4.431, 7.521, 23.207], [2.242, 9.416, 18.996], [8.248, 7.516, 24.726], [2.993, 4.019, 24.729], [4.74, 9.379, 19.067], [5.805, 4.021, 24.678], [7.242, 3.993, 20.634], [8.246, 4.018, 24.722], [1.844, 9.267, 24.303], [10.036, 5.799, 18.998], [0.551, 7.518, 24.67], [4.762, 2.328, 19.03], [0.561, 6.318, 15.472], [3.466, 7.473, 19.21], [9.954, 0.554, 21.087], [0.797, 2.296, 20.585], [0.595, 5.762, 22.713], [3.518, 2.986, 15.486], [1.845, 5.766, 24.302], [7.1, 5.768, 24.303], [9.94, 4.001, 20.913], [4.691, 0.558, 21.052], [7.231, 7.544, 20.727], [9.682, 0.519, 23.197], [3.317, 9.271, 22.917], [2.992, 0.519, 24.732], [3.317, 5.77, 22.916], [0.592, 2.266, 22.715], [8.248, 0.517, 24.724], [4.433, 0.519, 23.208], [7.223, 0.541, 20.938], [8.708, 7.539, 19.26], [0.857, 9.262, 20.6], [6.082, 9.258, 20.603], [4.433, 4.021, 23.206], [1.954, 7.514, 20.646], [6.15, 5.786, 20.549], [4.739, 5.64, 19.091], [0.594, 9.264, 22.715], [8.565, 2.268, 22.909], [1.846, 2.268, 24.301], [2.991, 7.518, 24.73], [0.815, 5.773, 20.582], [0.759, 7.064, 12.866], [4.9, 0.53, 13.407], [10.018, 9.405, 19.066], [3.484, 7.605, 17.253], [8.731, 7.746, 17.278], [9.242, 1.574, 16.067], [10.004, 2.16, 18.983], [9.192, 8.051, 14.483], [2.217, 1.737, 14.348], [8.96, 6.14, 15.979], [8.864, 4.077, 17.013], [5.943, 8.525, 16.68], [1.663, 4.473, 16.643], [1.093, 8.773, 16.614], [1.054, 0.79, 15.784], [6.801, 9.147, 13.755], [5.77, 3.03, 16.456]]}, "structure_after_r2SCAN": {"cell_angstrom": [10.5, 10.5, 30.0], "elements": "O O Si O O O O O O O Si O O O Si Si O O Si Si O O Si Si O O Si O Si Si O Si Si Si Si Si O Si Si O Si O Si O O O O O Si O O O O O O Si O O O O O O O Si O O Si O O O O O O Hf Hf Hf O O O Hf O O O O O Hf O O O Hf Hf Hf O O O Hf O O O O O Hf O O O O O O O Hf O O O O Hf O Hf O O Hf Hf O O O Hf O O O O O Hf O Hf Hf Hf Hf O Hf O O O Hf O Hf Ra O O O O Ra O O Y Y O Ra Ra Ra O O Ra", "tags": "10100010110100101111011010000011100011111111101011110000100000100001011122112221211122111112122221211212212122121111121221112222222111121112222111111111111111111", "positions_angstrom": [[8.854, 8.941, 10.119], [10.096, 2.97, 6.192], [10.278, 9.56, 10.759], [10.276, 7.886, 8.315], [8.275, 9.634, 7.672], [0.673, 5.413, 7.433], [8.82, 5.39, 10.478], [6.567, 9.819, 5.527], [1.628, 5.902, 9.685], [0.093, 3.758, 11.262], [7.968, 6.648, 6.541], [8.899, 4.786, 13.015], [10.433, 0.871, 7.736], [6.603, 4.826, 8.533], [7.732, 7.708, 13.926], [10.237, 1.318, 6.182], [6.991, 1.049, 15.036], [9.413, 2.25, 13.113], [6.655, 0.269, 13.671], [2.944, 5.216, 10.401], [8.426, 7.992, 5.685], [2.573, 0.256, 13.172], [7.955, 5.529, 11.878], [3.906, 7.888, 8.091], [3.381, 6.475, 11.441], [9.047, 0.356, 5.557], [1.273, 0.52, 8.567], [5.052, 3.951, 6.711], [8.095, 9.594, 6.059], [8.754, 8.41, 8.623], [6.59, 4.763, 11.365], [4.385, 7.724, 10.931], [3.276, 2.253, 10.009], [2.573, 0.771, 6.027], [4.541, 2.48, 7.162], [5.128, 10.182, 6.192], [0.36, 8.627, 11.84], [8.727, 1.51, 11.794], [3.889, 0.046, 12.309], [7.585, 6.958, 12.467], [5.918, 5.373, 9.999], [7.082, 6.842, 15.148], [10.14, 3.692, 12.833], [4.401, 4.891, 9.774], [2.767, 3.625, 10.856], [2.347, 10.496, 7.463], [3.854, 1.103, 11.016], [4.578, 6.407, 7.942], [9.366, 3.859, 10.166], [8.368, 2.676, 10.701], [5.767, 6.971, 10.441], [7.437, 0.756, 12.33], [7.896, 7.128, 8.11], [5.435, 1.147, 6.874], [3.135, 2.264, 6.366], [9.962, 4.317, 7.154], [4.29, 8.95, 11.986], [4.354, 2.448, 8.768], [2.32, 7.533, 7.852], [6.473, 6.124, 6.184], [8.878, 5.3, 6.431], [1.109, 0.936, 5.346], [3.926, 8.467, 9.576], [0.96, 6.769, 8.327], [9.624, 3.639, 8.601], [4.681, 8.892, 7.077], [5.628, 5.337, 7.334], [1.875, 1.808, 9.326], [3.78, 10.468, 5.268], [9.843, 0.563, 11.206], [0.845, 3.886, 13.846], [0.917, 9.872, 9.616], [6.21, 6.517, 22.68], [7.465, 3.015, 24.261], [3.783, 4.754, 19.6], [9.009, 4.733, 19.118], [8.934, 6.519, 22.867], [6.211, 3.016, 22.679], [6.173, 1.266, 24.636], [3.73, 1.284, 19.45], [6.172, 8.272, 24.636], [2.321, 4.754, 20.96], [7.805, 2.828, 18.88], [10.314, 8.259, 20.955], [0.918, 4.768, 24.628], [10.05, 8.268, 23.154], [2.324, 1.288, 20.864], [7.797, 10.147, 19.001], [5.07, 8.27, 20.937], [6.46, 3.005, 20.512], [8.999, 1.249, 19.552], [7.468, 10.014, 24.261], [5.102, 4.726, 21.078], [3.686, 3.018, 22.876], [6.214, 10.013, 22.678], [10.048, 4.768, 23.153], [0.919, 1.267, 24.629], [2.564, 6.284, 18.945], [8.935, 10.017, 22.868], [7.822, 6.544, 18.857], [2.603, 3.07, 19.035], [4.798, 8.27, 23.166], [2.568, 10.158, 18.957], [8.615, 8.266, 24.684], [3.36, 4.768, 24.688], [5.078, 10.118, 19.036], [6.172, 4.77, 24.636], [7.559, 4.73, 20.603], [8.613, 4.768, 24.68], [2.21, 10.016, 24.261], [10.324, 6.482, 18.943], [0.918, 8.267, 24.629], [5.082, 3.098, 18.959], [0.797, 6.731, 15.865], [3.788, 8.188, 19.132], [10.319, 1.295, 21.062], [1.151, 3.03, 20.565], [0.961, 6.512, 22.672], [3.685, 3.435, 15.423], [2.212, 6.515, 24.26], [7.467, 6.518, 24.261], [10.284, 4.735, 20.902], [5.034, 1.317, 20.997], [7.57, 8.287, 20.698], [10.049, 1.268, 23.155], [3.683, 10.02, 22.876], [3.359, 1.268, 24.691], [3.684, 6.519, 22.874], [0.958, 3.016, 22.674], [8.615, 1.266, 24.683], [4.799, 1.268, 23.167], [7.568, 1.283, 20.951], [9.038, 8.3, 19.232], [1.217, 9.999, 20.541], [6.409, 10.002, 20.558], [4.8, 4.77, 23.164], [2.28, 8.228, 20.568], [6.491, 6.54, 20.501], [5.078, 6.392, 19.058], [0.96, 10.013, 22.674], [8.931, 3.017, 22.867], [2.212, 3.017, 24.26], [3.358, 8.268, 24.689], [1.144, 6.492, 20.503], [1.127, 6.883, 13.298], [5.096, 0.524, 13.299], [10.343, 10.127, 19.066], [3.807, 8.361, 17.216], [9.059, 8.548, 17.252], [9.29, 2.042, 16.016], [10.332, 2.912, 18.994], [9.28, 7.838, 14.286], [2.41, 2.185, 14.28], [9.2, 6.696, 16.248], [9.071, 4.592, 17.051], [6.295, 9.165, 16.675], [1.576, 4.514, 16.822], [1.355, 9.339, 16.568], [1.202, 1.51, 15.792], [6.923, 9.156, 13.858], [5.956, 4.005, 16.252]]}, "run_times": ["melt and quench of 2 cells with the learned potential PET-MAD, 64 runs (161 atoms): 4,298 to 8,013 s each on 4 vCPUs (AMD EPYC).", "r²SCAN relaxation, 128 runs (161 atoms): 317 to 2,439 s each on 16 vCPUs (AMD EPYC, Intel Xeon).", "HSE06 single point, 4 runs (161 atoms): 705 to 939 s each on 16 vCPUs (AMD EPYC, Intel Xeon)."]}